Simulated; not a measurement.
{"series": "Guests put into the same voids of amorphous Ru₃₇Ta₃₇N₂₆, in which only the guest changes", "guest": "Re", "host": "amorphous Ru₃₇Ta₃₇N₂₆", "what": "One extra Re atom, put in turn into each cell's roomiest void and the roomiest that lies 4.5 Å or more from that, and the lowest way that was found out of the place in which it comes to rest. That can be the site of a host atom, which it has pushed away. These are single hops, often uphill or with neighbours moving too, and not a path across the film.", "method": "Plane-wave PAW DFT in our DFT code, in neutral cells at the host's own lattice, with a Gaussian smearing of 0.1 eV and no vibrational terms. r²SCAN relaxed the atoms to about 0.025 eV/Å, and ran climbing-image elastic bands to 0.06, at the one k-point (¼, ¼, ¼) and without the program's default test that a top has only one unstable direction. Its energies are single points with a search for lower electronic states, on a shifted 2×2×2 mesh, with a smooth cutoff centred on 510 eV, and are extrapolated to no smearing. PBEsol and RPBE have the same structures, scaled to the host's volume in that functional, with no relaxation or search of their own, so a very low barrier can come out negative. They start from r²SCAN's state, or for a foreign guest from V to Ni afresh, with a moment on it.", "search": "The learned potential PET-MAD-S 1.6 let the guest fall, up to six times, to any lower state that it found within 2 Å or behind a barrier under 0.3 eV. It then pulled it in up to 16 directions until it rested in a well 2 Å or more away, and relaxed up to six of those paths. r²SCAN ran up to four of the lowest. From r²SCAN's start, another learned potential then made bands to up to 32 points around the guest, and r²SCAN ran up to three of the lowest. Where r²SCAN met a lower start, both searches proposed again from there, for up to six rounds in all. r²SCAN's lowest band from the last start that moves the guest 1.8 Å or more is given, with any that ends in a well preferred.", "definitions": "The solution energy is the cell's with the guest, less the host's and that of an atom of the guest's element. Where the host relaxed to a lower state once the guest was taken out, that state is the reference (host_settled_by_eV). The barrier is the path's top over its start, and the top over the element is the sum of those two. Any settling of the glass along the path counts in its top and end. Where the guest's resting place includes the chief moves of a still lower state, which the same cell reached once a guest was taken out in another run, that one is the reference (host_settled_in_another_run_by_eV). An element's reference is its crystal, relaxed in each functional: hexagonal close-packed Re. A rate is (kT/h) exp(−barrier/kT), with that prefactor assumed, for a guest that is already at the start. It ignores the hop back, and so is no rate of diffusion. Neighbours lie within 0.45 Å of the sum of the two covalent radii. Charges and volumes are Bader's, and are null where the program warned of unstable basins at or beside the guest, and for Be, whose charges proved erratic. Moments are Hirshfeld's, and in a host that is otherwise no magnet a small one on the cell alone may be an artefact. atoms_near lists those within 3.6 Å of the guest, by their x, y and z from it in Å. band is at the one k-point, and gives each image's distance of the guest from its start in Å, and its energy in eV. Of the other bands, an unfinished one was usually stopped as too high, so its top is no saddle, and one to no well ends under 0.05 eV below its top. band's_warnings are the program's own codes. estimated_change_at_a_relaxed_volume_eV comes from the pressures and the bulk modulus, and isn't included in any value.", "lab_check": "This missed its check. It rests on three loose measurements of Cu's activation energy, with a mark of 25% on average. The last probably includes the energy of solution, and our mean top over the element is 58% under it. We found no value that we could use for amorphous Ta–N, Ta–Si–N, Ti–Si–N, W–N or a carbide. In 32 scored cases in metallic glasses the same barrier was on average 53% off, and too low in all. So these single hops' barriers and rates shouldn't be taken for those of long-range diffusion. No solution energy was checked.", "known_errors": "Sites differ, so in nitrides and carbides a case's mean solution energy has a standard error of about 0.24 eV (34% of its typical size), and its mean barrier one of 0.23 eV (18%). In other hosts those are 0.16 eV (26%) and 0.18 eV (16%). A missed path leaves a barrier too high, and a missed site leaves a solution energy too high and usually its barrier too low. A settling of the glass that no run exposed counts as binding, and leaves a solution energy too low. The later rounds of the search lowered the first round's top by over 0.1 eV in 161 of 791 voids. In 5% of hops the motion across the top is chiefly the host's, so the barrier of the guest's own step may differ. In 15 cases, a search twice as hard from another seed moved 90 solution energies by a mean of 0.24 eV (31% of their mean size): 22 down and 14 up by over 0.1 eV, and at worst by 2.0. It moved 88 barriers by a mean of 0.29 eV (22% of their mean size): 22 down and 24 up by over 0.1 eV, and at worst by 2.5. It moved those 15 cases' mean barriers by a mean of 0.16 eV (12% of their mean size). Going from the one k-point to the mesh moved 1309 barriers of voids and vacancies by a mean of 0.05 eV (5% of their mean size), and a 3×3×3 mesh then moved 16 voids' barriers by a mean of 0.02 eV (1% of their mean size). VASP's r²SCAN, on the same structures, differed from 23 barriers by a mean of 0.005 eV (0.5% of their mean size). The test of a top's order left 13 voids' barriers unchanged, 12 of them in metallic glasses. Three more, in trial cells of nitrides, gave no comparison, as the repeat found a lower start. No larger cell was tried.", "the_host": {"cells": "3 periodic cells with no surface, chosen from four or five for a low energy and no strong Bragg peak, though so small a cell can be partly ordered or demixed. Learned potentials quenched them from the melt (NEP89, under 1 GPa, at about 40 and 100 K/ps), with springs to keep hot anions from pairing. The learned PET-MAD-S 1.6 annealed each briefly and kept whichever of 540 or more local disturbances, swaps of unlike atoms among them, lowered it, and r²SCAN relaxed it to about zero stress. Such a glass can still settle further, and a deposited film can be more porous, less pure or crystalline.", "atoms_in_a_cell": {"N": 28, "Ru": 40, "Ta": 40}, "in_r²SCAN_without_spin": {"density_g_cm3": 13.24, "one_cell's_rough_bulk_modulus_GPa": 230, "states_at_the_Fermi_level_per_eV_and_atom": 0.48, "mean_Bader_charges_e": {"N": -1.59, "Ru": -0.57, "Ta": 1.68}}}, "over_the_voids": {"solution_energy_eV": {"count": 6, "mean": {"r²SCAN": 1.65, "PBEsol": 1.43, "RPBE": 1.61}, "r²SCAN's_range": [0.19, 2.99], "r²SCAN's_standard_error": 0.39, "methods'_agreement_beyond_0.05_eV": {"on_each_member's_sign": {"agree": 6, "disagree": 0}, "on_each_pair's_order": {"agree": 14, "disagree": 1}}}, "barrier_eV": {"count": 6, "mean": {"r²SCAN": 1.54, "PBEsol": 1.47, "RPBE": 1.4}, "r²SCAN's_range": [0.76, 2.74], "r²SCAN's_standard_error": 0.27, "methods'_agreement_beyond_0.05_eV": {"on_each_member's_sign": {"agree": 6, "disagree": 0}, "on_each_pair's_order": {"agree": 12, "disagree": 3}}}, "top_over_the_element_eV": {"count": 6, "mean": {"r²SCAN": 3.19, "PBEsol": 2.9, "RPBE": 3.01}, "r²SCAN's_range": [2.14, 4.63], "r²SCAN's_standard_error": 0.35, "methods'_agreement_beyond_0.05_eV": {"on_each_member's_sign": {"agree": 6, "disagree": 0}, "on_each_pair's_order": {"agree": 13, "disagree": 2}}}}, "voids": [{"cell": 1, "solution_energy_eV": {"r²SCAN": 0.19, "PBEsol": 0.38, "RPBE": 0.09}, "barrier_eV": {"r²SCAN": 2.74, "PBEsol": 2.67, "RPBE": 2.46}, "top_over_the_element_eV": {"r²SCAN": 2.93, "PBEsol": 3.06, "RPBE": 2.55}, "end_over_start_eV": {"r²SCAN": 2.25, "PBEsol": 2.34, "RPBE": 2.14}, "log10_of_the_hop's_rate_per_s": {"100 °C": {"r²SCAN": -24.0, "PBEsol": -23.2, "RPBE": -20.3, "spread": 3.7}, "400 °C": {"r²SCAN": -7.3, "PBEsol": -6.9, "RPBE": -5.2, "spread": 2.1}}, "host_settled_in_another_run_by_eV": {"r²SCAN": 0.14}, "in_r²SCAN": {"start's_distance_from_the_void_Å": 0.9, "at_the_start": {"neighbours": {"N": {"count": 2, "shortest_Å": 1.99, "mean_Å": 2.01}, "Ru": {"count": 5, "shortest_Å": 2.58, "mean_Å": 2.81}, "Ta": {"count": 6, "shortest_Å": 2.52, "mean_Å": 3.11}}, "charge_e": 0.36, "volume_Å³": 16.6, "moment_μB": 0.0, "atoms_near": "N 1.67 -1.08 0.13; N -0.36 1.54 -1.27; Ta -0.40 0.84 2.35; Ru -2.36 -0.98 -0.37; Ru 1.65 1.47 -1.60; Ru -0.97 -2.14 1.54; Ru -0.33 -2.10 -2.05; Ru 1.53 -1.12 2.30; N 0.50 -0.41 -2.93; Ta -0.30 3.02 0.18; Ta 2.24 -1.05 -1.93; Ta -1.44 0.28 -2.78; Ta 1.00 -3.03 0.07; N 1.60 0.87 2.72"}, "host_atoms_displaced_over_1_Å_at_the_start": {"N": 2}, "rise_in_the_cell's_pressure_on_insertion_GPa": 4.4, "estimated_change_at_a_relaxed_volume_eV": {"solution_energy": -0.33, "barrier": -0.16}, "at_the_top": {"neighbours": {"N": {"count": 4, "shortest_Å": 1.87, "mean_Å": 2.21}, "Ru": {"count": 3, "shortest_Å": 2.5, "mean_Å": 2.96}, "Ta": {"count": 7, "shortest_Å": 2.56, "mean_Å": 3.01}}, "charge_e": 0.56, "volume_Å³": 15.3, "moment_μB": 0.0, "atoms_near": "N -0.44 0.00 1.82; N 0.69 -1.54 -1.21; N -0.23 0.52 -2.35; N -2.28 0.58 -0.74; Ru 2.45 0.51 0.00; Ta -1.47 -1.30 -1.64; Ta 0.61 2.32 -1.32; Ta 0.06 2.12 1.85; Ru -1.84 -2.06 1.32; Ta 1.81 -0.12 -2.55; Ta -2.90 0.17 1.26; Ta 2.47 -2.08 -0.10; Ru 0.02 -3.30 -0.40; Ta -2.19 2.64 -0.15; N -0.03 3.53 0.26"}, "moving_most_across_the_top": "the guest", "at_the_end": {"neighbours": {"N": {"count": 4, "shortest_Å": 1.95, "mean_Å": 2.18}, "Ru": {"count": 2, "shortest_Å": 2.6, "mean_Å": 2.78}, "Ta": {"count": 7, "shortest_Å": 2.53, "mean_Å": 2.92}}, "charge_e": 0.39, "volume_Å³": 14.7, "moment_μB": 0.0}, "jump_Å": 2.33, "neighbours_left_behind": 7, "other_atoms_that_moved_over_1_Å": ["N 1.4"], "band": [[0.0, 0.0], [0.2, 0.5], [0.4, 0.33], [0.4, 0.55], [0.3, 0.64], [0.6, 1.22], [1.1, 2.16], [1.7, 2.57], [2.1, 2.76], [2.3, 2.5], [2.3, 2.15]], "other_bands'_tops_eV": ["3.86", "3.28 (unfinished)", "3.84 (unfinished)", "6.15 (unfinished)"], "moved_with_spin": false, "rise_in_the_cell's_pressure_from_start_to_top_GPa": 0.92}}, {"cell": 1, "took_the_site_of_a_host_atom": "N", "solution_energy_eV": {"r²SCAN": 2.99, "PBEsol": 2.75, "RPBE": 2.8}, "barrier_eV": {"r²SCAN": 1.64, "PBEsol": 1.49, "RPBE": 1.45}, "top_over_the_element_eV": {"r²SCAN": 4.63, "PBEsol": 4.24, "RPBE": 4.24}, "end_over_start_eV": {"r²SCAN": 0.78, "PBEsol": 0.89, "RPBE": 0.64}, "log10_of_the_hop's_rate_per_s": {"100 °C": {"r²SCAN": -9.3, "PBEsol": -7.2, "RPBE": -6.7, "spread": 2.6}, "400 °C": {"r²SCAN": 0.8, "PBEsol": 2.0, "RPBE": 2.3, "spread": 1.5}}, "in_r²SCAN": {"start's_distance_from_the_void_Å": 0.8, "at_the_start": {"neighbours": {"N": {"count": 2, "shortest_Å": 2.04, "mean_Å": 2.08}, "Ru": {"count": 2, "shortest_Å": 2.73, "mean_Å": 2.82}, "Ta": {"count": 7, "shortest_Å": 2.53, "mean_Å": 2.78}}, "charge_e": -0.2, "volume_Å³": 16.4, "moment_μB": 0.0}, "host_atoms_displaced_over_1_Å_at_the_start": {"N": 1}, "rise_in_the_cell's_pressure_on_insertion_GPa": 2.65, "estimated_change_at_a_relaxed_volume_eV": {"solution_energy": -0.13, "barrier": -0.1}, "at_the_top": {"neighbours": {"N": {"count": 4, "shortest_Å": 2.02, "mean_Å": 2.24}, "Ru": {"count": 2, "shortest_Å": 2.68, "mean_Å": 2.68}, "Ta": {"count": 7, "shortest_Å": 2.59, "mean_Å": 3.04}}, "charge_e": 0.45, "volume_Å³": 15.8, "moment_μB": 0.0, "atoms_near": "N -0.37 1.96 -0.37; N -2.05 -0.33 -0.35; N -0.32 -1.50 1.54; Ta 2.29 -0.94 -0.78; N 0.71 -1.76 -1.87; Ta 1.33 -0.46 2.28; Ru 0.22 2.13 1.62; Ru 2.09 1.67 -0.25; Ta -2.43 1.47 0.42; Ta -2.08 -2.15 0.52; Ta -0.03 2.01 -2.46; Ta -2.41 -0.12 -2.29; N -0.66 -3.29 -0.33; Ta 0.84 -3.28 1.12"}, "moving_most_across_the_top": "the guest", "at_the_end": {"neighbours": {"N": {"count": 3, "shortest_Å": 2.02, "mean_Å": 2.08}, "Ru": {"count": 4, "shortest_Å": 2.55, "mean_Å": 2.78}, "Ta": {"count": 6, "shortest_Å": 2.6, "mean_Å": 3.04}}, "charge_e": 0.51, "volume_Å³": 14.9, "moment_μB": 0.0}, "jump_Å": 2.38, "neighbours_left_behind": 6, "other_atoms_that_moved_over_1_Å": ["Ta 2.3", "N 1.1", "Ru 1.0"], "band": [[0.0, 0.0], [0.1, 0.22], [0.2, 0.37], [0.4, 0.59], [0.4, 0.62], [0.3, 0.74], [0.6, 1.3], [1.2], [1.6, 1.17], [2.1, 0.76], [2.4, 0.5]], "other_bands'_tops_eV": ["1.81", "1.90 (unfinished)", "2.13 (unfinished)", "2.28 (unfinished)", "2.45 (unfinished)"], "moved_with_spin": false, "rise_in_the_cell's_pressure_from_start_to_top_GPa": 0.85}}, {"cell": 2, "solution_energy_eV": {"r²SCAN": 1.38, "PBEsol": 0.89, "RPBE": 1.32}, "barrier_eV": {"r²SCAN": 0.76, "PBEsol": 0.78, "RPBE": 0.87}, "top_over_the_element_eV": {"r²SCAN": 2.14, "PBEsol": 1.67, "RPBE": 2.19}, "end_over_start_eV": {"r²SCAN": 0.15, "PBEsol": 0.09, "RPBE": 0.19}, "log10_of_the_hop's_rate_per_s": {"100 °C": {"r²SCAN": 2.6, "PBEsol": 2.3, "RPBE": 1.1, "spread": 1.5}, "400 °C": {"r²SCAN": 7.5, "PBEsol": 7.3, "RPBE": 6.6, "spread": 0.9}}, "in_r²SCAN": {"start's_distance_from_the_void_Å": 1.2, "at_the_start": {"neighbours": {"N": {"count": 3, "shortest_Å": 2.14, "mean_Å": 2.18}, "Ru": {"count": 2, "shortest_Å": 2.84, "mean_Å": 2.96}, "Ta": {"count": 7, "shortest_Å": 2.62, "mean_Å": 3.0}}, "charge_e": 0.23, "volume_Å³": 18.2, "moment_μB": 0.0, "atoms_near": "N 0.84 -1.63 1.10; N -1.35 -0.32 1.70; N 0.95 -0.16 -1.99; Ta 1.44 1.77 -1.30; Ta 0.71 -0.12 2.61; Ta -1.33 2.37 -0.41; Ru 0.77 2.43 1.25; Ta -1.02 0.38 -2.86; Ta -1.09 -2.41 1.57; Ru 2.92 0.73 0.67; N -0.35 2.35 -2.22; Ta -3.18 0.16 0.82; N -1.30 -1.64 -2.57; Ta 2.85 -1.94 0.48; N -0.75 -3.42 -0.15"}, "host_atoms_displaced_over_1_Å_at_the_start": {}, "rise_in_the_cell's_pressure_on_insertion_GPa": 0.08, "estimated_change_at_a_relaxed_volume_eV": {"solution_energy": 0.0, "barrier": 0.0}, "at_the_top": {"neighbours": {"N": {"count": 2, "shortest_Å": 2.15, "mean_Å": 2.24}, "Ru": {"count": 1, "shortest_Å": 3.24, "mean_Å": 3.24}, "Ta": {"count": 6, "shortest_Å": 2.61, "mean_Å": 2.79}}, "charge_e": -0.2, "volume_Å³": 19.5, "moment_μB": 0.0, "atoms_near": "N -0.53 -0.06 2.08; N -0.49 -1.24 -1.90; Ta -0.53 2.53 -0.30; Ta -2.39 0.45 1.05; N 1.63 -1.65 1.38; Ta 1.65 0.19 2.30; Ta 2.26 1.26 -1.19; Ta -0.24 0.68 -2.77; Ta -0.36 -2.18 1.90; N -2.92 -0.35 -0.73; N 0.49 2.45 -2.03; Ru 1.58 2.57 1.18; N 0.00 -3.24 0.18; N 1.71 -0.21 -2.80; N -2.70 2.28 0.14"}, "moving_most_across_the_top": "N, 2.7 Å from the guest", "at_the_end": {"neighbours": {"N": {"count": 3, "shortest_Å": 1.94, "mean_Å": 2.05}, "Ta": {"count": 7, "shortest_Å": 2.64, "mean_Å": 2.93}}, "charge_e": 0.3, "volume_Å³": 18.9, "moment_μB": 0.0}, "jump_Å": 2.21, "neighbours_left_behind": 8, "other_atoms_that_moved_over_1_Å": [], "band": [[0.0, 0.0], [0.5, 0.23], [0.8, 0.64], [0.8, 0.7], [0.8, 0.75], [1.3, 0.39], [1.6, 0.37], [1.7, 0.34], [2.2, 0.13]], "other_bands'_tops_eV": ["0.75", "0.75", "0.75", "1.46 (unfinished)"], "moved_with_spin": false, "rise_in_the_cell's_pressure_from_start_to_top_GPa": -0.25}}, {"cell": 2, "solution_energy_eV": {"r²SCAN": 1.91, "PBEsol": 1.5, "RPBE": 1.93}, "barrier_eV": {"r²SCAN": 1.35, "PBEsol": 1.09, "RPBE": 1.18}, "top_over_the_element_eV": {"r²SCAN": 3.26, "PBEsol": 2.59, "RPBE": 3.11}, "end_over_start_eV": {"r²SCAN": 0.25, "PBEsol": 0.29, "RPBE": 0.11}, "log10_of_the_hop's_rate_per_s": {"100 °C": {"r²SCAN": -5.3, "PBEsol": -1.8, "RPBE": -3.1, "spread": 3.5}, "400 °C": {"r²SCAN": 3.1, "PBEsol": 5.0, "RPBE": 4.3, "spread": 1.9}}, "in_r²SCAN": {"start's_distance_from_the_void_Å": 0.4, "at_the_start": {"neighbours": {"N": {"count": 4, "shortest_Å": 2.0, "mean_Å": 2.07}, "Ru": {"count": 1, "shortest_Å": 2.86, "mean_Å": 2.86}, "Ta": {"count": 7, "shortest_Å": 2.69, "mean_Å": 2.89}}, "charge_e": 0.73, "volume_Å³": 14.6, "moment_μB": 0.0, "atoms_near": "N 1.63 0.78 -0.86; N -0.52 -1.36 -1.49; N 0.49 1.14 1.68; N -2.09 0.23 -0.06; Ta 0.83 -0.13 -2.56; Ta 0.61 -2.64 -0.11; Ta -1.64 1.59 1.50; Ta 1.04 2.58 0.20; Ta 1.81 -0.45 2.15; Ru 2.65 -0.94 -0.54; N -0.36 1.66 -2.61; N -1.19 2.93 -0.26; N -1.77 -0.25 2.66; Ta -2.51 -1.50 -1.38; N -0.19 -2.61 1.91; Ta -2.22 1.69 -1.67; N 2.50 -2.21 1.16"}, "host_atoms_displaced_over_1_Å_at_the_start": {}, "rise_in_the_cell's_pressure_on_insertion_GPa": 1.51, "estimated_change_at_a_relaxed_volume_eV": {"solution_energy": -0.05, "barrier": 0.03}, "at_the_top": {"neighbours": {"N": {"count": 5, "shortest_Å": 2.02, "mean_Å": 2.21}, "Ta": {"count": 9, "shortest_Å": 2.58, "mean_Å": 3.05}}, "charge_e": 0.66, "volume_Å³": 15.3, "moment_μB": 0.0, "atoms_near": "N 0.87 1.35 1.23; N 0.00 -1.11 -1.75; N -2.04 0.50 -0.63; N -1.24 -0.15 1.82; N 2.19 0.76 -1.12; Ta -1.37 1.96 0.95; Ta 1.15 -2.42 -0.46; Ta 2.31 -0.27 1.63; Ta 1.51 2.57 -0.33; N 0.26 -2.66 1.52; Ta -2.03 -1.41 -1.87; Ta 1.39 0.01 -2.84; Ta -3.01 -0.74 0.90; Ta -1.62 1.79 -2.17; N 0.31 1.86 -2.83; N -0.82 3.24 -0.68; Ta -0.54 -1.68 3.09"}, "moving_most_across_the_top": "the guest", "at_the_end": {"neighbours": {"N": {"count": 3, "shortest_Å": 2.15, "mean_Å": 2.23}, "Ru": {"count": 3, "shortest_Å": 2.73, "mean_Å": 2.85}, "Ta": {"count": 6, "shortest_Å": 2.53, "mean_Å": 2.8}}, "charge_e": 0.05, "volume_Å³": 15.4, "moment_μB": 0.0}, "jump_Å": 2.73, "neighbours_left_behind": 8, "other_atoms_that_moved_over_1_Å": [], "band": [[0.0, 0.0], [0.0, 0.2], [0.7, 1.36], [1.2, 0.71], [1.5, 0.48], [1.5, 0.46], [2.1, 0.44], [2.1, 0.6], [2.2, 0.38], [2.7, 0.16], [2.7, 0.2]], "band's_warnings": ["neb_end_point"], "other_bands'_tops_eV": ["1.59", "1.59", "2.02 (unfinished)", "2.11 (unfinished)", "2.18 (unfinished)"], "moved_with_spin": false, "rise_in_the_cell's_pressure_from_start_to_top_GPa": -0.48}}, {"cell": 3, "solution_energy_eV": {"r²SCAN": 2.19, "PBEsol": 1.84, "RPBE": 2.26}, "barrier_eV": {"r²SCAN": 1.32, "PBEsol": 1.62, "RPBE": 1.08}, "top_over_the_element_eV": {"r²SCAN": 3.52, "PBEsol": 3.46, "RPBE": 3.34}, "end_over_start_eV": {"r²SCAN": -0.16, "PBEsol": 0.24, "RPBE": -0.32}, "log10_of_the_hop's_rate_per_s": {"100 °C": {"r²SCAN": -5.0, "PBEsol": -9.1, "RPBE": -1.7, "spread": 7.4}, "400 °C": {"r²SCAN": 3.2, "PBEsol": 1.0, "RPBE": 5.1, "spread": 4.1}}, "in_r²SCAN": {"start's_distance_from_the_void_Å": 0.4, "at_the_start": {"neighbours": {"N": {"count": 5, "shortest_Å": 1.99, "mean_Å": 2.13}, "Ru": {"count": 1, "shortest_Å": 3.08, "mean_Å": 3.08}, "Ta": {"count": 8, "shortest_Å": 2.57, "mean_Å": 2.98}}, "charge_e": 0.91, "volume_Å³": 13.6, "moment_μB": 0.0}, "host_atoms_displaced_over_1_Å_at_the_start": {}, "rise_in_the_cell's_pressure_on_insertion_GPa": 1.71, "estimated_change_at_a_relaxed_volume_eV": {"solution_energy": -0.05, "barrier": -0.13}, "at_the_top": {"neighbours": {"N": {"count": 3, "shortest_Å": 1.96, "mean_Å": 2.19}, "Ru": {"count": 1, "shortest_Å": 2.4, "mean_Å": 2.4}, "Ta": {"count": 6, "shortest_Å": 2.68, "mean_Å": 3.01}}, "charge_e": 0.48, "volume_Å³": 17.2, "moment_μB": 0.0, "atoms_near": "N -1.36 1.30 0.56; N 1.40 -0.37 -1.39; Ru -0.52 -2.20 0.80; N 0.53 0.97 2.37; Ta -0.07 0.32 -2.66; Ta -1.89 0.02 2.15; Ta 2.82 -0.84 -0.03; Ta 0.88 -1.02 2.79; Ta 0.99 -2.37 -1.90; Ta -0.48 2.75 1.77; Ru -1.54 -2.56 -1.68; N 1.00 3.25 0.44; Ru -3.11 -1.41 0.32; N 3.16 0.90 1.34; Ru -2.92 -0.41 -1.99"}, "moving_most_across_the_top": "the guest", "at_the_end": {"neighbours": {"N": {"count": 2, "shortest_Å": 1.89, "mean_Å": 1.97}, "Ru": {"count": 5, "shortest_Å": 2.51, "mean_Å": 2.73}, "Ta": {"count": 4, "shortest_Å": 2.55, "mean_Å": 2.93}}, "charge_e": 0.65, "volume_Å³": 14.6, "moment_μB": 0.0}, "jump_Å": 2.24, "neighbours_left_behind": 9, "other_atoms_that_moved_over_1_Å": ["Ta 2.1", "Ru 1.7", "Ta 1.3"], "band": [[0.0, 0.0], [0.1, 0.28], [0.1, 1.06], [0.1, 0.88], [0.1, 1.07], [0.4, 1.06], [0.6, 1.02], [0.8, 1.1], [1.3, 1.4], [1.9, 0.31], [2.2, -0.15]], "other_bands'_tops_eV": ["1.71", "2.25", "1.71 (unfinished)", "2.15 (unfinished)", "2.16 (unfinished)"], "moved_with_spin": false, "rise_in_the_cell's_pressure_from_start_to_top_GPa": 1.41}}, {"cell": 3, "took_the_site_of_a_host_atom": "Ru", "solution_energy_eV": {"r²SCAN": 1.23, "PBEsol": 1.19, "RPBE": 1.25}, "barrier_eV": {"r²SCAN": 1.42, "PBEsol": 1.17, "RPBE": 1.35}, "top_over_the_element_eV": {"r²SCAN": 2.65, "PBEsol": 2.36, "RPBE": 2.6}, "end_over_start_eV": {"r²SCAN": 0.8, "PBEsol": 0.32, "RPBE": 0.7}, "log10_of_the_hop's_rate_per_s": {"100 °C": {"r²SCAN": -6.2, "PBEsol": -2.9, "RPBE": -5.3, "spread": 3.3}, "400 °C": {"r²SCAN": 2.5, "PBEsol": 4.4, "RPBE": 3.1, "spread": 1.9}}, "in_r²SCAN": {"start's_distance_from_the_void_Å": 3.4, "at_the_start": {"neighbours": {"Ru": {"count": 5, "shortest_Å": 2.41, "mean_Å": 2.57}, "Ta": {"count": 5, "shortest_Å": 2.62, "mean_Å": 2.97}}, "charge_e": -0.38, "volume_Å³": 18.1, "moment_μB": 0.0, "atoms_near": "Ru 1.42 -0.11 1.94; Ru -2.45 -0.06 0.05; Ru 1.15 0.09 -2.21; Ta -0.83 -2.25 -1.06; Ru 2.02 -1.79 -0.29; Ta -1.40 0.94 -2.23; Ru -1.24 0.47 2.47; Ta 2.20 1.85 -0.26; Ta -1.30 2.70 0.85; N 0.79 3.07 0.72; Ta -0.15 -1.91 2.84; N -1.37 2.89 -1.28"}, "host_atoms_displaced_over_1_Å_at_the_start": {"Ru": 1}, "rise_in_the_cell's_pressure_on_insertion_GPa": 2.5, "estimated_change_at_a_relaxed_volume_eV": {"solution_energy": -0.12, "barrier": 0.04}, "at_the_top": {"neighbours": {"N": {"count": 2, "shortest_Å": 2.01, "mean_Å": 2.34}, "Ru": {"count": 3, "shortest_Å": 2.33, "mean_Å": 2.43}, "Ta": {"count": 6, "shortest_Å": 2.69, "mean_Å": 3.06}}, "charge_e": 0.1, "volume_Å³": 16.3, "moment_μB": 0.0, "atoms_near": "N -1.14 1.51 -0.66; Ru 1.46 -1.17 -1.38; Ru 0.86 -1.40 1.82; Ru -1.88 -1.30 1.04; N 1.05 1.68 1.78; Ta -1.88 -0.12 -1.92; Ta 2.61 0.76 0.55; Ta 0.56 2.82 -0.02; Ta -1.05 1.50 2.30; N 2.31 1.92 -1.14; N -3.17 -0.57 -0.39; Ta -0.54 -3.46 0.20"}, "moving_most_across_the_top": "the guest", "at_the_end": {"neighbours": {"N": {"count": 1, "shortest_Å": 2.03, "mean_Å": 2.03}, "Ru": {"count": 3, "shortest_Å": 2.42, "mean_Å": 2.57}, "Ta": {"count": 8, "shortest_Å": 2.65, "mean_Å": 3.06}}, "charge_e": -0.14, "volume_Å³": 17.6, "moment_μB": 0.0}, "jump_Å": 2.04, "neighbours_left_behind": 3, "other_atoms_that_moved_over_1_Å": ["Ru 1.6", "Ta 1.5"], "band": [[0.0, 0.0], [0.3, 0.47], [0.6, 0.82], [0.8, 0.65], [1.1, 0.85], [1.4, 0.83], [1.5, 1.14], [1.6, 1.37], [1.7, 1.09], [1.9, 0.84], [2.0, 0.74]], "other_bands'_tops_eV": ["1.45", "1.69", "1.71", "1.64 (unfinished)", "1.69 (unfinished)"], "moved_with_spin": false, "rise_in_the_cell's_pressure_from_start_to_top_GPa": -0.48}}], "run_times": ["a search for paths on the learned potential PET-MAD-S 1.6 (109 atoms): 5,507 s on 16 vCPUs (AMD EPYC).", "r²SCAN relaxations and elastic bands in our DFT code, for a guest in a void, 15 runs (109 atoms): 40 to 178 s each on one H100.", "searches for saddles and their ends with a learned potential, and not DFT, 7 runs (109 atoms): 74 to 140 s each on one shared H100.", "a search for paths on the learned potential PET-MAD-S 1.6, 2 runs (109 atoms): 2,544 to 3,816 s each on 4 vCPUs (AMD EPYC, Intel Xeon).", "searches for lower electronic states, and single points in r²SCAN, PBEsol and RPBE, in our DFT code, 7 runs (108 to 109 atoms): 48 to 156 s each on one H100.", "r²SCAN relaxation of an element's crystal in our DFT code (2 atoms): 13 s on 8 vCPUs (AMD EPYC).", "PBEsol relaxation of an element's crystal in our DFT code (2 atoms): 9 s on 8 vCPUs (AMD EPYC).", "RPBE relaxation of an element's crystal in our DFT code (2 atoms): 10 s on 8 vCPUs (AMD EPYC).", "searches for lower electronic states, and single points in r²SCAN, PBEsol and RPBE, in our DFT code, 2 runs (108 atoms): 45 to 55 s each on one H200."]}